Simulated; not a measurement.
{"title": "H₂O₂ breaking the Si–Si back bond of (*Si)₂SiF₂, on Si(100)-(2×1), with one H on each dimer atom (after 1 HF)", "sort": "cleavage of a back bond", "process": "chemical etching, by neutral molecules or atoms in a vacuum, with no ions, light or solvent", "equation": "(*Si)₂SiF₂ + H₂O₂(g) → (*Si)SiF₂(OH) + *Si(OH)", "notation": "A star marks an atom that is bound to the rest of the solid, a dot a dangling bond, and (g) one molecule or atom in the gas.", "surface": "Si(100)-(2×1), with one H on each dimer atom. On the reacting Si atom, F took the place of H. The surface had already been through (*Si)₂(*SiH)SiF + HF(g) → (*Si)₂SiF₂ + *SiH₂. Each earlier step gave the lowest such product that a search found, whatever its barrier.", "molecules": ["H₂O₂, hydrogen peroxide"], "series": [{"series": "A molecule breaks one of a surface atom's bonds (the proton's relay: none; the surface: Si(100)-(2×1), with one H on each dimer atom; the site: 1; the bond: to *Si (a back bond); the atom's end groups: F₂; the atom's bonds to the solid: 2; the earlier steps: 1 × HF)", "what_changes": "the etchant", "here": "H₂O₂"}, {"series": "A molecule breaks one of a surface atom's bonds (the etchant: H₂O₂; the proton's relay: none; the atom's end groups: F₂; the atom's bonds to the solid: 2; the earlier steps: 1 × HF; the kind of bond: one to the solid)", "what_changes": "the surface and its site, and where an atom has unlike bonds the one that breaks", "here": "Si(100)-(2×1), with one H on each dimer atom; site 1; (*Si)₂SiF₂; bond to *Si (a back bond)"}, {"series": "A molecule breaks one of a surface atom's bonds (the etchant: H₂O₂; the proton's relay: none; the surface: Si(100)-(2×1), with one H on each dimer atom; the site: 1; the atom's end groups at first: F; the kind of bond: one to the solid; the earlier steps' gas: HF)", "what_changes": "the number of earlier steps on that atom, and where an atom has unlike bonds the one that breaks", "here": "1, (*Si)₂SiF₂, bond to *Si (a back bond)"}], "method": {"slab": "The slab was cut from the bulk crystal, with 7 atomic layers and an H-capped back. The lowest 2 layers and their H are held. For this record DFT relaxed all but the 32 held atoms of the slab's 82 (Si₅₆H₂₄F₂), in a periodic cell of 10.87 by 10.87 Å at 90° (1.18 nm²) that is 22.5 Å high.", "dft": "Plane-wave PAW DFT, with a cutoff of 570 eV (around which the plane waves fade out), a 2×2 mesh of k-points shifted from Γ by 0.5 and 0.5 of a step, Gaussian smearing of 0.01 eV and a dipole correction. Each gas is one molecule in a box, at the same cutoff. Structures were converged on r²SCAN+rVV10's own forces, to 0.03 eV/Å unless a doubt says otherwise, by our optimiser, in which a learned potential only chooses the next point. Each energy is then a single point with a search for lower electronic states, magnetic ones included. The values in HSE06-D3(BJ), rev-vdW-DF2, RPBE and ωB97M-V are such single points on r²SCAN+rVV10's structures, and not those methods' own minima or saddles. RPBE has no dispersion term, so can put a state that dispersion binds, as it does a large adsorbed molecule, far too high.", "search": "Paths were searched with the potential PET-MAD (PET-MAD-S 1.6, learned from r²SCAN without spin), with D3(BJ) added. From 2 choices of reacting atoms it relaxed 80 poses with the bonds half made, tried to climb from 16 of them to saddles, and drove the bonds from 26 other starts, and found 0 paths. A path, or another reaction altogether, may exist. Beside those counts, a second search from 40 new starts, with another learned potential, offered DFT no further path. Paths that begin after some other reaction were refused. That was so for 8 of the first search's tries, so another reaction may come first. Products with no other broken bond were also sought from every side of the bond. In a further try DFT led the etchant to the bond along 1 open line, which PET-MAD had helped to choose. On a line, one of the etchant's atoms was held near points 0.2 Å apart while the rest relaxed roughly, and was then let go. Saddles were sought freely from the humps of any line that ended as asked. Of 1 start, none gave the step's new bonds with no other change, and none took the etchant to another atom or bond.", "zero_point_terms": "They are harmonic, from the vibrations of 13 atoms at and around the reacting bonds, with all the others held.", "warnings": "The optimiser's points go through the program's interface for dynamics, which can warn of a trajectory's energy whenever the search jumps to an unrelated structure. A real change of electronic state at a given structure shows against its single point, and is then listed as a doubt."}, "known_errors": ["Where 17 saddles from the same search were set against experiments, mostly for small molecules on silicon and metals, r²SCAN+rVV10's energy from the gas was off by 0.38 eV on average (70% of their mean size), and too low in 16. Against seven measured activation energies of eliminations from silanes, halodisilanes and germanes in the gas, r²SCAN+rVV10 with zero-point terms was off by 0.18 eV on average (8%), and missed our mark on the changes between like reactions (0.28 eV off, or about 100% of their mean size). On those molecules ωB97M-V (7%) and CCSD(T) (5%) met our marks. The highest step of one atom's removal didn't predict the measured activation energies of eight whole etches of Si and SiO₂, and missed our mark. Three of those, all by halogens or their atoms, had a stage for which no path to a stable product was found, and the other five were off by 0.8 eV on average (about 80%).", "In a random 44 steps with a whole barrier, a harder search from another seed moved that by a mean 0.04 eV (3%), and lowered no highest saddle by over 0.05 eV, but in two it found only a barrier 0.3 or 0.5 eV (5 or 48%) higher. Of eight with a partial or stray path, it lowered one by 1.05 eV (75% of those barriers' mean). Of 11 with no barrier, it gave a saddle in one. ", "Energies are electronic ones, extrapolated to no smearing, with no zero-point, thermal or entropy terms and no spin–orbit coupling. They hold for this slab and coverage, and the slab's size wasn't varied for this case.", "A surface that earlier steps prepared may not be in its lowest form. "], "doubts": ["In this step both of the molecule's halves form new bonds. A step in which one atom is taken and the rest escapes as a radical wasn't searched, and may be easier.", "This is the flat monohydride, whereas a wafer that was last cleaned in HF is rougher and richer in H."], "reacting_bonds": {"mechanism_searched": "The reacting Si atom gains OH, and the Si atom from which it parts gains OH.", "where_the_product's_search_began": "directly", "bonds_to_form": ["Si49–O83", "Si48–O84"], "bonds_to_break": ["O83–O84", "Si49–Si48"]}, "outcome": "No path for this step was found, so the barrier is unknown. The search ended thus: “The search with the potential found no path.” The product is the lowest that a separate search with the potential found, relaxed by DFT. That was the first search's, and a lower one was then found. But a freer search for the etchant's first reaction there, which has a record of its own, did find a path on which this bond parts.", "values": [{"quantity": "barrier", "definition": "No path was found.", "eV": null}, {"quantity": "reaction energy", "definition": "The energy of the surface after the step less that of the reactants apart. It's negative where the step releases energy.", "eV": {"r²SCAN+rVV10": -4.92, "HSE06-D3(BJ)": -4.67, "rev-vdW-DF2": -4.52, "RPBE": -3.62, "ωB97M-V": -5.03}, "agreement": "The slab's 4 methods with dispersion agree on the sign, and span 0.51 eV, or 10% of r²SCAN+rVV10's value. RPBE, without dispersion, has the same sign as r²SCAN+rVV10.", "zero_point_term_to_add_eV": {"r²SCAN+rVV10": 0.08}}, {"quantity": "reaction energy to the lowest product found", "definition": "The same equation's energy, to the lowest product of a separate search over sites and conformers, which a learned potential proposed and DFT relaxed. No path to that product was calculated. This case's series take this value. Its route or site: directly. In it Si48 is bonded to O84, Si56, Si36 and Si33; Si49 is bonded to F80, F81, O83, O84 and Si41; O83 is bonded to H85 and Si49; O84 is bonded to H86, Si48 and Si49.", "eV": {"r²SCAN+rVV10": -5.15, "HSE06-D3(BJ)": -4.9, "rev-vdW-DF2": -4.73, "RPBE": -3.86, "ωB97M-V": -5.26}, "agreement": "The slab's 4 methods with dispersion agree on the sign, and span 0.53 eV, or 10% of r²SCAN+rVV10's value. RPBE, without dispersion, has the same sign as r²SCAN+rVV10."}], "states": {"about": "All of these are r²SCAN+rVV10's, unless a key names another method. An atom's number is its place in the cell, and a bonded neighbour is any atom within about 1.3 times the sum of the covalent radii, which at a saddle can be a mere contact. Energies count from the surface before the step, with any arriving gas far away. Stiff vibrations are the harmonic ones above 1300 cm⁻¹, of the atoms around the reacting bonds alone. Bader's charges are left out where their basins were doubtful, and on a slab with covalent bonds between like atoms, where their signs can mislead. Löwdin's are on another scale, and are too positive by the electrons that their orbitals miss, as their mean shows. A slab's gap and edges are those of the whole thin slab at its k-points, surface states and underside included, so they aren't the material's own. Those points omit Γ, so they can overstate even the slab's gap, and serve only to compare states. Where a molecule has no bound empty level, its LUMO is a state of its box. The dipole is the whole cell's, and is positive where its positive end is on top.", "in_order": [{"state": "the surface before the step", "is": "a minimum", "lengths_Å": {"Si49–Si48": 2.34}, "stiff_vibrations_per_cm": [2167], "bonded_neighbours_Å": {"Si48": "Si49 2.34, Si36 2.35, Si56 2.36, Si33 2.37", "Si49": "F81 1.60, F80 1.61, Si41 2.34, Si48 2.34"}, "loewdin_charges_e": {"Si48": -0.07, "Si49": 1.23, "mean of all atoms": 0.04}, "gap_eV": {"r²SCAN+rVV10": 1.71, "HSE06-D3(BJ)": 2.15}, "band_edges_from_the_vacuum_eV": {"r²SCAN+rVV10": {"highest_filled": -5.43, "lowest_empty": -3.72}, "HSE06-D3(BJ)": {"highest_filled": -5.69, "lowest_empty": -3.54}}, "dipole_e_Å": -0.1}, {"state": "the arriving gas", "is": "a molecule of H₂O₂", "lengths_Å": {"O83–O84": 1.45}, "stiff_vibrations_per_cm": [1335, 1441, 3756, 3760], "bonded_neighbours_Å": {"O83": "H85 0.97, O84 1.45", "O84": "H86 0.97, O83 1.45"}, "loewdin_charges_e": {"O83": -0.36, "O84": -0.36, "mean of all atoms": 0.04}, "homo_lumo_gap_eV": {"r²SCAN+rVV10": 5.96, "HSE06-D3(BJ)": 7.36}}, {"state": "the surface after the step", "is": "a minimum", "energy_eV": -4.92, "lengths_Å": {"Si49–O83": 1.66, "Si48–O84": 1.73, "O83–O84": 2.32, "Si49–Si48": 3.33}, "stiff_vibrations_per_cm": [2176, 3655, 3760], "bonded_neighbours_Å": {"Si48": "O84 1.73, Si33 2.34, Si56 2.35, Si36 2.38", "Si49": "F80 1.60, F81 1.64, O83 1.66, O84 1.97, Si41 2.38", "O83": "H85 0.96, Si49 1.66", "O84": "H86 0.97, Si48 1.73, Si49 1.97"}, "loewdin_charges_e": {"Si48": 0.53, "Si49": 1.61, "O83": -0.75, "O84": -0.66, "mean of all atoms": 0.04}, "gap_eV": {"r²SCAN+rVV10": 1.86, "HSE06-D3(BJ)": 2.29}, "band_edges_from_the_vacuum_eV": {"r²SCAN+rVV10": {"highest_filled": -5.62, "lowest_empty": -3.77}, "HSE06-D3(BJ)": {"highest_filled": -5.89, "lowest_empty": -3.6}}, "dipole_e_Å": -0.2, "other_bonds_since_the_reactants": "Si49–O84 formed"}]}, "structures": {"about": "Positions in Å of the reacting groups and the atoms that hold them, with the vacuum along +z. The minima and saddles are r²SCAN+rVV10's. The slab is periodic in its plane, so two bonded atoms may be printed a cell apart.", "the surface before the step": "Si33 -0.04 5.44 12.45; Si36 2.76 2.75 12.30; Si41 4.15 6.78 13.72; Si48 1.37 4.01 13.72; Si49 2.64 5.51 14.99; Si56 0.50 2.20 14.96; F80 1.61 6.55 15.66; F81 3.34 4.82 16.24", "the surface after the step": "Si33 -0.13 5.41 12.33; Si36 2.78 2.84 12.37; Si41 4.20 6.74 13.84; Si48 1.19 4.03 13.68; Si49 3.34 5.56 15.72; Si56 0.47 2.19 14.95; F80 2.51 6.56 16.66; F81 4.76 5.59 16.56; O83 3.07 3.94 15.92; O84 1.66 5.33 14.72; H85 3.76 3.51 16.43; H86 1.12 6.14 14.64"}, "run_times": ["r²SCAN+rVV10 relaxation, with the learned potential PET-MAD choosing the steps, 12 runs (80 to 86 atoms): 23 to 118 s each on 16 vCPUs (AMD EPYC, Intel Xeon).", "r²SCAN+rVV10 single point, with a search for lower electronic states, 15 runs (80 to 86 atoms): 44 to 147 s each on 16 vCPUs (AMD EPYC, Intel Xeon).", "search for the lowest product with the learned potential PET-MAD and D3(BJ), 2 runs (82 to 86 atoms): 173 to 306 s each on 16 vCPUs (Intel Xeon).", "r²SCAN+rVV10 relaxation of a molecule in the DFT code, with the learned potential PET-MAD choosing the steps, 2 runs (2 to 4 atoms): 11 to 28 s each on 8 vCPUs (AMD EPYC).", "r²SCAN+rVV10 single point of a molecule in the DFT code, with a search for lower electronic states, 2 runs (2 to 4 atoms): 17 to 27 s each on 8 vCPUs (AMD EPYC).", "relaxations with the learned potential PET-MAD and D3(BJ) (82 atoms): 130 s on 8 vCPUs (AMD EPYC).", "search for the step's paths with the learned potential PET-MAD and D3(BJ), 2 runs (86 atoms): 2,043 to 4,471 s each on 16 vCPUs (AMD EPYC).", "starts for a second search with the learned potential PET-MAD and D3(BJ), 2 runs (86 atoms): 191 to 337 s each on 8 vCPUs (AMD EPYC, Intel Xeon).", "searches for saddles and their ends with a learned potential, and not DFT, 2 runs (86 atoms): 91 to 344 s each on one shared H100.", "rev-vdW-DF2 single point of a molecule in the DFT code, with a search for lower electronic states (4 atoms): 20 s on 8 vCPUs (AMD EPYC).", "RPBE single point of a molecule in the DFT code, with a search for lower electronic states (4 atoms): 10 s on 8 vCPUs (AMD EPYC).", "HSE06-D3(BJ) single point of a molecule in the DFT code, with a search for lower electronic states (4 atoms): 17 s on 8 vCPUs (AMD EPYC).", "ωB97M-V single point of a molecule in the DFT code, with a search for lower electronic states (4 atoms): 41 s on 8 vCPUs (AMD EPYC).", "rev-vdW-DF2 single point, with a search for lower electronic states, 4 runs (82 to 86 atoms): 33 to 49 s each on 16 vCPUs (AMD EPYC, Intel Xeon).", "RPBE single point, with a search for lower electronic states, 4 runs (82 to 86 atoms): 25 to 68 s each on 16 vCPUs (AMD EPYC, Intel Xeon).", "HSE06-D3(BJ) single point, with a search for lower electronic states (82 atoms): 16 s on one H100.", "ωB97M-V single point, with a search for lower electronic states, 2 runs (82 to 86 atoms): 35 to 40 s each on one H100.", "HSE06-D3(BJ) single point, with a search for lower electronic states, 2 runs (82 to 86 atoms): 15 to 17 s each on one H200.", "r²SCAN+rVV10 force constants by finite differences in the DFT code, 6 runs (82 to 86 atoms): 284 to 765 s each on 16 vCPUs (AMD EPYC).", "r²SCAN+rVV10 force constants by finite differences in the DFT code (4 atoms): 91 s on 8 vCPUs (AMD EPYC).", "r²SCAN+rVV10 search for saddles and their ends in the DFT code, with the learned potential PET-MAD choosing the steps (86 atoms): 1,010 s on 16 vCPUs (AMD EPYC).", "rev-vdW-DF2 single points on 3 structures in the DFT code, with a search for lower electronic states (86 atoms): 175 s on 16 vCPUs (AMD EPYC).", "RPBE single points on 3 structures in the DFT code, with a search for lower electronic states (86 atoms): 146 s on 16 vCPUs (AMD EPYC).", "HSE06-D3(BJ) single points on 3 structures in the DFT code, with a search for lower electronic states (86 atoms): 72 s on one H200.", "single points of a molecule or a capped cluster in HSE06-D3(BJ), ωB97M-V, r²SCAN+rVV10, in a triple-zeta basis, in the DFT code, 5 runs (4 to 24 atoms): 6 to 49 s each on 8 vCPUs (AMD EPYC).", "CCSD(T) of a molecule or a capped cluster in a triple-zeta basis, with MP2 in a quadruple-zeta one, in the DFT code (20 atoms): 130 s on 16 vCPUs (AMD EPYC).", "CCSD(T) of a molecule or a capped cluster in a triple-zeta basis, with MP2 in a quadruple-zeta one, in the DFT code (4 atoms): 8 s on 8 vCPUs (AMD EPYC).", "CCSD(T) of a molecule or a capped cluster in a triple-zeta basis, with MP2 in a quadruple-zeta one, in the DFT code, 3 runs (24 atoms): 84 to 123 s each on 32 vCPUs (AMD EPYC).", "search for open lines to the bond with the learned potential PET-MAD and D3(BJ) (86 atoms): 843 s on 16 vCPUs (AMD EPYC).", "r²SCAN+rVV10 search for a direct attack in the DFT code, with the learned potential PET-MAD choosing the steps (86 atoms): 794 s on 16 vCPUs (Intel Xeon).", "search for an intact product with the learned potential PET-MAD and D3(BJ) (86 atoms): 537 s on 16 vCPUs (AMD EPYC).", "HSE06-D3(BJ) single point, with a search for lower electronic states (86 atoms): 465 s on 16 vCPUs (Intel Xeon).", "ωB97M-V single point, with a search for lower electronic states (86 atoms): 1,162 s on 16 vCPUs (Intel Xeon)."]}